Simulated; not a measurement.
{"formula": "TiP2O7", "space_group": "P2_1/c", "property": "relaxed structure and formation energy", "method": {"name": "r²SCAN", "program": "dft", "known_error": "On oxides and halides in our tests, it missed measured formation enthalpies by 0.07 eV per atom and volumes by 1% on average. Its competing phases and elements may have used any of our builds. Put on one zero, their energies agreed within 0.13 meV per atom in nine of ten, but about one magnetic run in fifty ended in another state."}, "notes": ["A learned potential took the relaxation's first steps, and DFT finished it. No distortion of lower symmetry was looked for, except any that an order of spins or orbitals brings, so the crystal may be unstable against one.", "The hull is built from a list of measured and predicted phases of these elements, in the same method. Most of those were relaxed by a learned potential and then loosely by DFT, which in a few left the potential's cell as it was.", "In our tests the cohesive energies of 22 transition metals missed by 0.4 eV per atom on average, and a compound carries its elements' errors in proportion.", "A label such as P1 counts that element's sites, in the structure's order.", "The formation energy is relative to ω-Ti (lower in r²SCAN than its usual form), black P (measured enthalpies usually start from red P or else from white P, which lies higher) and O₂ molecules.", "The relaxed crystal is itself among the listed phases, one from the Materials Project.", "In a wide-gap oxide of Ti, V, Nb, Ta, Mo or W, the gap in r²SCAN is typically 0 to 15% below the measured edge of absorption, by our tests."], "values": {"formation_energy_eV_per_atom": -2.687, "energy_above_hull_meV_per_atom": 0, "cohesive_energy_eV_per_atom": 5.82, "band_gap_eV": 3.13, "gap_is_direct": true, "least_direct_gap_eV": 3.13, "density_g_per_cm3": 2.76, "volume_Å3_per_atom": 13.36, "magnetic_order": "none", "dimensions_of_bonding": 3, "is_polar": false, "nearest_neighbours_Å": {"P–O": 1.51, "Ti–O": 1.92}, "neighbours": {"Ti": "6 O at 1.92 to 1.96 Å [TiO₆ octahedron]", "P1 and P2": "4 O at 1.51 to 1.60 Å", "O1, O2, O3, O4, O5 and O7": "1 P at 1.51 to 1.52 Å and 1 Ti at 1.92 to 1.96 Å (P–O–Ti 137 to 172°)", "O6": "2 P at 1.59 and 1.60 Å (132° apart)"}, "lowest_mixture_of_other_formulas": [{"formula": "TiP4O12", "space_group": "Pbcn", "share_of_atoms": 0.567, "formation_energy_eV_per_atom": -2.438, "structure_is_from": "the Materials Project"}, {"formula": "Ti2O(PO4)2", "space_group": "C2/m", "share_of_atoms": 0.433, "formation_energy_eV_per_atom": -2.845, "structure_is_by_analogy": true}], "energy_above_that_mixture_meV_per_atom": -73}, "measured": ["Measured on TiP2O7 (cubic, Pa-3): density 3.106 g/cm³ (x-ray data)."], "structure": {"cell": {"a": 8.732, "b": 5.174, "c": 13.215, "beta": 116.49}, "sites": [["Ti", "4e", 0.2282, 0.248, 0.465], ["P", "4e", 0.1851, 0.7367, 0.6155], ["P", "4e", 0.3394, 0.7401, 0.8618], ["O", "4e", 0.017, 0.7337, 0.1223], ["O", "4e", 0.2054, 0.032, 0.0779], ["O", "4e", 0.2162, 0.5558, 0.0467], ["O", "4e", 0.2367, 0.5437, 0.3799], ["O", "4e", 0.261, 0.0232, 0.3589], ["O", "4e", 0.3337, 0.7206, 0.2406], ["O", "4e", 0.4739, 0.2431, 0.0556]], "relaxed_in": "r²SCAN", "before_relaxation": {"source": "a calculated one from the Materials Project", "space_group": "P2_1/c", "cell": {"a": 8.727, "b": 5.171, "c": 13.173, "beta": 116.44}, "sites": [["Ti", "4e", 0.2277, 0.248, 0.4644], ["P", "4e", 0.1843, 0.7367, 0.6152], ["P", "4e", 0.3401, 0.7393, 0.8613], ["O", "4e", 0.0176, 0.7361, 0.1236], ["O", "4e", 0.205, 0.0311, 0.0774], ["O", "4e", 0.2129, 0.5555, 0.0457], ["O", "4e", 0.2387, 0.5443, 0.38], ["O", "4e", 0.261, 0.0231, 0.358], ["O", "4e", 0.3333, 0.7206, 0.2398], ["O", "4e", 0.4735, 0.2461, 0.0564]]}}, "notes_on_the_results": {"notes": ["Through its 6 O, Ti shares corners with 6 P. Through its 4 O, each P shares corners with 3 Ti and 1 P (P–O–P 132°).", "Another structure of this formula, one built by analogy with a form of TiAs₂O₇, in space group P2_1/c too, lies 4 meV per atom below the crystal, which counts as a tie, and its volume is about 3% smaller.", "No moments survive from a start with parallel spins.", "The band gap is direct, at Γ."]}, "run_times": {"relaxation_and_ground_state": ["The learned potential PET-MAD, first guess at the structure, which DFT may not use (40 atoms): 13 s on 4 vCPUs (AMD EPYC).", "r²SCAN single point, 2 runs (40 atoms): 13 s (18 k-points, spin-polarised) and 16 s (72 k-points) on 16 vCPUs (AMD EPYC).", "r²SCAN relaxation (40 atoms, 18 k-points, 5 steps): 12 s on 16 vCPUs (AMD EPYC).", "r²SCAN single point with band energies, 2 runs (40 atoms, 18 k-points): 10 s (bands at 5 k-points) and 23 s (bands at 55 k-points) on 16 vCPUs (AMD EPYC).", "Together these used 21 vCPU-minutes."]}}